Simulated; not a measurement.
{"formula": "BaAuGa11", "space_group": "C2/m", "property": "orbital make-up of the electronic states", "method": {"name": "r²SCAN, with Löwdin's projections of the states", "program": "our DFT code", "known_error": "In our tests on 61 crystals, our DFT code and VASP agreed within 0.05 eV on a centre and 1 point on a share nine times in ten, but another choice of orbitals often changes a share by 10 to 60% of itself, and typically moves a centre by 0.1 eV, or by 0.3 for an early metal's d and 0.7 for a metal's p."}, "notes": ["Our DFT code projects the states on free atoms' orbitals, made orthogonal by Löwdin's method, and our own script averages over energy, so counts and shares are approximate.", "A shell's centre is the mean energy of the middle 80% of its filled states, over all its element's atoms, and its marks are the means around their 10% and 90% points. Its count includes its share of the bonds, so a formally empty shell has one too.", "Energies are from the Fermi level, and states are counted down to −12 eV, or −17 for Ba 5p, Ga 4s and Ga 4p. A shell may have gaps between its marks, so its centre is a mean and needn't be a level. Weight in a distant band can pull a mark far out, and the centre too.", "Densities of states are of both spins, and are converged to about 5%, except beside narrow peaks and in dips. Those at the Fermi level are averaged over about 0.1 eV, so beside a steep edge they take in its tail.", "The rest of the states lies in shells that aren't named, such as most elements' outer s, or in no orbital, as between the atoms. Most metals' empty p shells aren't projected on, so their neighbours' counts and shares take in part of that weight.", "The empty d shell of Ba is projected on for the shares, and not for the counts.", "The d shell of Ba is wide enough to take in part of the neighbours' states, so its weight at the Fermi level can be too high.", "These states are calculated without spin–orbit coupling, which would split Au 5d and Ba 5p."], "structure": {"cell": {"a": 5.292, "b": 12.627, "c": 8.167, "beta": 109.32}, "sites": [["Ba", "2a", 0, 0, 0], ["Au", "2d", 0, 0.5, 0.5], ["Ga", "2c", 0, 0, 0.5], ["Ga", "4e", 0.25, 0.25, 0], ["Ga", "8j", 0.1245, 0.3858, 0.2407], ["Ga", "8j", 0.1799, 0.1789, 0.3655]], "relaxed_in": "r²SCAN", "starting_structure": "a calculated one from the Alexandria database"}, "values": {"filled_shells": {"Ba 5p": {"electrons_per_atom": 5.9, "centre_eV": -13.8, "lower_mark_eV": -13.9, "upper_mark_eV": -12.6}, "Au 5d": {"electrons_per_atom": 9.5, "centre_eV": -5.62, "lower_mark_eV": -6.9, "upper_mark_eV": -3.6}, "Ga 4s": {"electrons_per_atom": 1.2, "centre_eV": -5.59, "lower_mark_eV": -10.0, "upper_mark_eV": -1.3}, "Ga 4p": {"electrons_per_atom": 2.0, "centre_eV": -4.08, "lower_mark_eV": -9.2, "upper_mark_eV": -0.7}}, "states_at_the_fermi_level_per_eV_per_atom": 0.34, "mean_states_per_eV_per_atom_in_ranges_from_the_fermi_level": {"−1.5 to 0 eV": 0.36, "−0.3 to 0 eV": 0.32, "0 to 0.3 eV": 0.37, "0 to 1.5 eV": 0.38}, "shares_at_the_fermi_level_percent": {"Ga 4p": 62, "Ga 4s": 24, "Ba 5d": 7, "Au 5d": 2, "the rest": 5}, "states_at_the_fermi_level_per_eV_per_atom_of_its_element": {"Ba 5d": 0.3, "Au 5d": 0.096, "Ga 4s": 0.097, "Ga 4p": 0.25}}, "ground_state": {"method": "r²SCAN", "program": "our DFT code", "energy_above_hull_meV_per_atom": 158, "magnetic_order": "none"}, "notes_on_the_results": {"notes": ["Within 1.5 eV of the Fermi level the density of states, per eV and atom and averaged over about 0.1 eV, is highest (0.46) at the upper end of that range. Within 1.5 eV of the Fermi level it is lowest (0.32) at −0.15 eV."]}, "run_times": {"this_property": ["Our DFT code, r²SCAN single point with density of states, 2 runs (13 atoms, 320 k-points, 1,764-point k-mesh for the density of states): 67 to 69 s each on 16 vCPUs (AMD EPYC).", "Of these, the runs added for the analysis of the shells (methods run: r²SCAN) used 18 vCPU-minutes.", "Of these, the runs added for the analysis of the Fermi level (methods run: r²SCAN) used 18 vCPU-minutes.", "A calculation may also rest on runs that weren't added for it."]}}